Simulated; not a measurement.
{"formula": "K3Nd3US8", "space_group": "R-3m", "property": "band gap", "method": {"name": "HSE06, without phonons or spin–orbit coupling", "program": "Our DFT code (and our DFT code for the ground state's spin–orbit coupling)", "known_error": "We have no test on such magnets, and in our tests on four magnetic dioxides of actinides HSE06 missed the measured gap by 0.3 eV on average."}, "notes": ["Whether the gap is direct is judged in the zone of the magnetic cell, which is twice as large as the crystal's primitive cell and folds its bands.", "Real 4f levels can lie within the gap, and absorb light below it.", "Spin–orbit coupling, which is left out, splits a partly filled f shell, and may change this gap markedly.", "The remaining notes are on the crystal's structure and ground state.", "Nd is calculated as trivalent, with its 4f electrons held in the core, so their moment and levels are left out. Its PAW file is pslibrary's, regenerated with an added f projector that was set by agreement with VASP.", "A partly filled 5f shell has several states in r²SCAN, and a calculation can end in one that is up to 0.1 eV per atom above the lowest, with another gap and another ranking of the magnetic orders.", "The ground state's moments on uranium are the spins alone, without the orbital moments that spin–orbit coupling brings. The real moments on uranium, and their order, may be quite different, or they may vanish.", "r²SCAN puts the filled 5f levels of uranium too high and the empty ones too low, so the real gap may be much wider than r²SCAN's.", "r²SCAN+rVV10 can choose the wrong magnetic order, or give one to a crystal that really has none."], "caution": "Some of these results are doubtful; see the notes after them.", "structure": {"cell": {"a": 8.278, "c": 22.02}, "sites": [["K", "9d", 0.5, 0, 0.5], ["Nd", "9e", 0.5, 0, 0], ["U", "3a", 0, 0, 0], ["S", "6c", 0, 0, 0.2632], ["S", "18h", 0.1602, 0.8398, 0.067]], "relaxed_in": "r²SCAN+rVV10", "starting_structure": "a calculated one from the Alexandria database"}, "values": {"band_gap_eV": 2.59, "gap_type": "direct", "least_direct_gap_eV": 2.59, "band_gap_with_spin_orbit_eV": null}, "ground_state": {"method": "r²SCAN+rVV10", "program": "Our DFT code, and our DFT code for spin–orbit coupling", "energy_above_hull_meV_per_atom": 30, "band_gap_eV": 0.76, "band_gap_with_spin_orbit_eV": 0.77, "magnetic_order_without_4f_moments": "antiferromagnetic"}, "notes_on_the_results": {"notes": ["HSE06's state is the lower of two that were found with the d or f orbitals filled differently, by 1 meV per atom.", "HSE06 with spin–orbit coupling isn't set up here for magnets. The change that the coupling makes in r²SCAN+rVV10 would leave a gap of 2.59 eV, but what it does to this partly filled shell there needn't hold in HSE06.", "The remaining notes are on the crystal's structure and ground state.", "In its magnetic order, a distortion shifts atoms by up to 0.01 Å, which is averaged out in the structure that is given.", "The earlier builds can't add it with PAW files that hold 4f electrons in the core. The runs started from the ground state's moments, but not from its filling of the f orbitals, and may have ended in another. The two runs' gaps are 0.86 eV with the coupling and 0.86 eV without it, and the gap that is given adds that change to the ground state's own. The run with the coupling was started afresh, and also from the state without it. They ended up to 0.8 meV per atom apart, and the lowest is given, though there may be lower states. That one has probably filled other f orbitals than the run without the coupling, so its changes include that. The spins' common axis was held where it started, and another may be lower in energy."]}, "run_times": {"this_property": ["Our DFT code, HSE06 single point with band energies, 2 runs (30 atoms, 8 k-points, bands at 7 k-points, spin-polarised): 19 to 36 min each on 32 vCPUs.", "Our DFT code, PBEsol+U single point, 2 runs (30 atoms, 4 k-points, spin-polarised): 42 to 71 s each on 4 vCPUs (Intel Xeon).", "Our DFT code, PBEsol+U search for the lowest filling of the orbitals (30 atoms, 4 k-points, spin-polarised, light settings): 11 min on 4 vCPUs (Intel Xeon).", "Together these used 30 vCPU-hours."]}}